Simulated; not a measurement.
{"formula": "MgTa2Ir3Sb3", "space_group": "Cc", "property": "point defect", "of": {"defect": "Sb vacancy", "site": ["Sb", "4a", 0.2417, 0.0774, 0.7565]}, "method": {"name": "r²SCAN supercell at one k-point, searched from several starting structures in PBEsol, corrected for its size, and set against HSE06's band edges", "program": "VASP 6.6.1, with our DFT code for the band edges and the permittivity, and pydefect 0.10.1 for the correction"}, "caution": "Some of these results are doubtful; see the notes after them.", "structure": {"cell": {"a": 7.608, "b": 13.17, "c": 7.614, "beta": 109.51}, "sites": [["Mg", "4a", 0, 0.0856, 0], ["Ta", "4a", 0.0027, 0.2517, 0.5052], ["Ta", "4a", 0.0048, 0.4168, 0.0051], ["Ir", "4a", 0.3644, 0.4065, 0.1145], ["Ir", "4a", 0.3721, 0.2402, 0.6373], ["Ir", "4a", 0.3969, 0.0833, 0.1368], ["Sb", "4a", 0.2417, 0.0774, 0.7565], ["Sb", "4a", 0.2508, 0.2468, 0.2578], ["Sb", "4a", 0.2662, 0.4198, 0.7488]], "relaxed_in": "r²SCAN", "starting_structure": "a calculated one from the Open Quantum Materials Database"}, "values": {"host_band_gap_eV": 1.52, "stable_charges": [1, 0, -1, -2, -3], "further_charges_may_be_stable": true, "transition_levels": [{"charges": "+1/0", "above_valence_band_eV": 0.2, "below_conduction_band_eV": 1.32}, {"charges": "0/-1", "above_valence_band_eV": 0.39, "below_conduction_band_eV": 1.14, "kind": "probably a shallow acceptor"}, {"charges": "-1/-2", "above_valence_band_eV": 0.97, "below_conduction_band_eV": 0.55}, {"charges": "-2/-3", "above_valence_band_eV": 1.14, "below_conduction_band_eV": 0.38}], "formation_energy_with_fermi_level_at_valence_band_top_eV": {"+1": 4.23, "0": 4.43, "-1": 4.82, "-2": 5.79, "-3": 6.93}, "formation_energy_with_fermi_level_in_mid_gap_eV": 4.06, "growth_for_these_energies": {"favours_the_defect": "most", "chemical_potentials_from_elements_at_0_K_eV": {"Sb": -0.63}, "in_equilibrium_with": ["solid TaIr (structure by analogy)", "solid MgTaIr₂ from OQMD"]}, "opposite_growth": {"chemical_potentials_from_elements_at_0_K_eV": {"Sb": -0.08}, "in_equilibrium_with": ["solid IrSb₃ from the Materials Project", "solid Mg₃Sb₂ from the Materials Project", "solid TaSb₂ from the Materials Project"], "adds_to_formation_energy_eV": 0.55}, "unpaired_electrons": {"+1": 0, "0": 1, "-1": 0, "-2": 1, "-3": null}, "capture_of_a_carrier": {"charge_before": -2, "captures": "hole", "zero_phonon_line_eV": 0.97, "relaxation_energy_eV": 0.11, "mean_phonon_energy_meV": 16, "huang_rhys_factor": 6.5, "classical_barrier_to_nonradiative_capture_eV": 1.72, "emission_peak_if_radiative_eV": 0.86, "emission_width_at_300_K_eV": 0.18}}, "ground_state": {"method": "r²SCAN", "program": "our DFT code", "energy_above_hull_meV_per_atom": 0, "magnetic_order": "none"}, "notes_on_the_results": {"notes": ["Charges from +3 to −3 were calculated, in a supercell of 54 atoms whose images lie 9.8 Å apart. There, at one mean-value k-point, away from Γ, VASP relaxed 19 defect structures with PBEsol, and then, with r²SCAN, the best at each charge that the defect held. A relaxation stops, often at its first step in the second functional, once it is predicted to gain under 4 meV more in the first or 8 meV in the second, and that gain is counted. One that runs out of steps may have up to 50 meV left. The size correction (after Kumagai and Oba) uses a static permittivity of 22 to 23 by axis. Of three sites it is on the one that is lowest at a charge of +1, by 0.02 and 0.14 eV in PBEsol. Its other charges were started only there, and on another site its levels may differ.", "Aligned by the mean electrostatic potential, HSE06's valence-band top lies 0.27 eV below r²SCAN's, and its conduction-band bottom 0.16 eV above r²SCAN's, whose gap is 1.09 eV with the supercell's settings. These values leave out spin–orbit coupling, which narrows the ground state's gap by 0.10 eV. Unless it is said below, a deep level stays put while those edges move, so its depth changes by that edge's shift.", "At a charge of +1 and 0 the hole has a wide orbital made of the band's own states, so that hole's energy is counted from the valence-band top, and moves with it from r²SCAN to HSE06.", "At a charge of +1, its 4 nearest Ir (at first 2.65 to 2.74 Å away) move about 0.05 Å inwards, its 2 nearest Mg (at first 3.02 to 3.07 Å away) move about 0.05 Å inwards, and its 4 nearest Ta (at first 3.09 to 3.20 Å away) move by under 0.05 Å on average. At a charge of 0, with one unpaired electron and 52% of the atoms' spin on one Ir and four Ta, its 4 nearest Ir (at first 2.65 to 2.74 Å away) move by under 0.05 Å on average, its 2 nearest Mg (at first 3.02 to 3.07 Å away) move about 0.05 Å inwards, and its 4 nearest Ta (at first 3.09 to 3.20 Å away) move by under 0.05 Å on average. At a charge of −1, its 4 nearest Ir (at first 2.65 to 2.74 Å away) move by under 0.05 Å on average, its 2 nearest Mg (at first 3.02 to 3.07 Å away) move about 0.1 Å inwards, and its 4 nearest Ta (at first 3.09 to 3.20 Å away) move about 0.05 Å inwards. At a charge of −2, with one unpaired electron and 74% of the atoms' spin on five Ta and two Ir, its 4 nearest Ir (at first 2.65 to 2.74 Å away) move about 0.05 Å outwards, its 2 nearest Mg (at first 3.02 to 3.07 Å away) move about 0.15 Å inwards, and its 4 nearest Ta (at first 3.09 to 3.20 Å away) move about 0.05 Å inwards. At a charge of −3, its 4 nearest Ir (at first 2.65 to 2.74 Å away) move about 0.05 Å outwards, its 2 nearest Mg (at first 3.02 to 3.07 Å away) move about 0.2 Å inwards, and its 4 nearest Ta (at first 3.09 to 3.20 Å away) move about 0.1 Å inwards.", "At a charge of −2 the defect can capture a hole from the valence-band top, which frees 0.97 eV. The atoms then move, by 2.1 amu^½ Å in mass-weighted distance, and give 0.11 eV to phonons, so the emission peaks at 0.86 eV. Of that relaxation, 0.02 eV is the correction for the cell's size, mostly for the ions' polarisation beyond it. The motion and its forces are only those within the cell. By the forces that set off that motion, the phonons' mean energy is 16 meV, and so the Huang–Rhys factor is 6.5. That makes the band 0.10 eV wide at half its height in the cold, and 0.18 eV at 300 K. The two states' parabolas cross 1.7 eV up, which is the classical barrier to capture without light. Any error in HSE06's gap passes into these energies. Stiff modes rule the phonons' mean energy, so the Huang–Rhys factor is a lower bound. In our tests in GaN, this method's emission peaks were 0.15 to 0.9 eV too low.", "The spin isn't settled, since with two unpaired electrons the charge of −3 lies only about 0.12 eV higher than with none. This method has missed carriers that trap themselves on low-spin Co in its oxides, so it may miss one on Ir here, and a level near a band edge may in truth be deeper.", "A separate search, for the crystal's doping limits, found this defect lower, with a formation energy at the valence-band top of 5.58 eV at a charge of −2, 6.06 eV at −3 and 6.71 eV at −4, though perhaps on another site. So a stable charge or a level may be missing or wrong here.", "The level (0/−1) is probably shallow, since nearly all of its depth is the correction for the cell's size. The size correction reaches 1.6 eV, so the energy at a charge of −3 is less sure. The charges 0 and −2 are stable by 0.09 eV at most, which is within this method's error, so they may not all be stable. Each charge's spin was chosen at a k-point that splits degenerate levels, and in PBEsol unless another came close there, so a higher one may be the true one.", "The remaining notes are on the crystal's structure and ground state.", "Without spin–orbit coupling, a narrow gap in r²SCAN of a compound of Sb, Te, Hg or Tl can be too wide as well as too narrow."], "on_the_method": {"known_error": "This sort of defect wasn't checked systematically, but donors' levels deeper than 0.1 eV were 0.4 eV from measured ones on average, and anion vacancies' 0.6 eV; formation energies were 0.5 eV off for Schottky and Frenkel pairs, nearly all in halides, and a like calculation of neutral oxygen vacancies was 0.8 eV off."}}, "run_times": {"this_property": ["Our DFT code, r²SCAN single point (18 atoms, 3×3×3 k-mesh): 22 s on 4 vCPUs (Intel Xeon).", "Our DFT code, HSE06 single point with band energies (18 atoms, 36 k-points, bands at 2 k-points): 4.2 min on 16 vCPUs (Intel Xeon).", "Our DFT code, r²SCAN single point with band energies (18 atoms, 63 k-points, bands at 4 k-points): 38 s on 4 vCPUs (Intel Xeon).", "Our DFT code, r²SCAN DFPT Γ-point phonons, permittivity and Born charges with their ground state (18 atoms, 4×4×4 k-mesh, further k-points of its own for the field's response): 5.5 min on 16 vCPUs (Intel Xeon).", "pydefect, finite-size charge corrections, 25 runs: 2 to 3 s each on 4 vCPUs, summing to 56 s.", "Its runs, timed or not, include those on the perfect crystal, and any on an element, but not those behind its hull of competing phases."]}}